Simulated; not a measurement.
{"formula": "In3AsSe6", "space_group": "P-1", "property": "point defect", "of": {"defect": "interstitial H"}, "method": {"name": "HSE06 supercell at one k-point, with the atoms held where r²SCAN+rVV10 left them after a search in PBEsol, and corrected for its size", "program": "VASP 6.6.1, with our DFT code for the band gap and the permittivities, and pydefect 0.10.1 for the correction", "known_error": "Hydrogen's levels were 0.09 eV from measured ones on average in eight semiconductors."}, "notes": ["Charges from +1 to −1 were calculated, in a supercell of 60 atoms whose images lie 12.1 Å apart. There, at one mean-value k-point, away from Γ, VASP relaxed eleven defect structures with PBEsol, and then, with r²SCAN+rVV10, the best at each charge that the defect held. A relaxation stops, often at its first step in the second functional, once it is predicted to gain under 4 meV more in the first or 8 meV in the second, and that gain is counted. One that runs out of steps may have up to 50 meV left. The size correction (after Kumagai and Oba) uses a static permittivity of 13.2 to 18.9 by axis.", "Only its likeliest places were calculated, so a lower one may have been missed. Only the nearest neighbours are listed, so longer bonds may be left out."], "caution": "The crystal's structure or ground state is in some doubt; see the notes after the results.", "structure": {"cell": {"a": 4.043, "b": 11.41, "c": 12.851, "alpha": 108.5, "beta": 92.4, "gamma": 102.27}, "sites": [["In", "2i", 0.0411, 0.1721, 0.1185], ["In", "2i", 0.2369, 0.6769, 0.2775], ["In", "2i", 0.347, 0.6409, 0.6429], ["As", "2i", 0.1261, 0.0899, 0.7663], ["Se", "2i", 0.0459, 0.192, 0.3383], ["Se", "2i", 0.2651, 0.5461, 0.4054], ["Se", "2i", 0.2572, 0.9506, 0.0939], ["Se", "2i", 0.2898, 0.3358, 0.8579], ["Se", "2i", 0.2704, 0.9144, 0.3806], ["Se", "2i", 0.3694, 0.6657, 0.8599]], "relaxed_in": "r²SCAN+rVV10", "starting_structure": "a calculated one from the Alexandria database"}, "values": {"host_band_gap_eV": 1.41, "stable_charges": [1, -1], "transition_levels": [{"charges": "+1/-1", "above_valence_band_eV": 1.26, "below_conduction_band_eV": 0.16}]}, "ground_state": {"method": "r²SCAN+rVV10", "program": "our DFT code", "energy_above_hull_meV_per_atom": 35, "magnetic_order": "none"}, "notes_on_the_results": {"notes": ["VASP then ran HSE06 on three of the defect's structures and on the perfect cell, with the atoms held. Those are the states that were stable in r²SCAN or might become so, and the hybrid hasn't tested any other charge. The valence-band top is the perfect cell's highest level, moved by r²SCAN's step from its k-point to the true top, and the gap of 1.4 eV is HSE06's by our DFT code.", "As the Fermi level rises through the gap, the defect's charge goes from +1 to −1. (+1/−1) lies 1.26 eV above the valence-band top and 0.16 eV below the conduction-band bottom. It takes more than one electron at once (negative U), and there the charge 0 lies 0.14 eV higher by a hydrogen-like estimate.", "Counting from the valence-band top, the study from r²SCAN+rVV10's energies, in the same gap, has (+1/−1) at 1.15 eV.", "At a charge of +1, it has 1 Se at 1.51 Å. At a charge of −1, it has 1 As at 1.53 Å, and one Se atom has moved 1.2 Å away from it.", "The remaining notes are on the crystal's structure and ground state.", "The crystal's relaxation moved far from the starting structure.", "The crystal's strongest bonds, judged by their lengths, formed layers before its relaxation, and now form a three-dimensional network.", "At its size, the gap in r²SCAN+rVV10 is typically 20 to 40% too narrow, by our tests, and can be under half the real one."]}, "run_times": {"this_property": ["Our DFT code, r²SCAN single point, 2 runs (20 atoms): 23 s (20 k-points) and 40 s (90 k-points) on 4 vCPUs.", "Our DFT code, r²SCAN single point with band energies, 3 runs (20 atoms, 20 k-points): from 16 s (bands at 30 k-points) to 25 s (bands at 75 k-points) on 16 vCPUs, summing to 66 s.", "Our DFT code, r²SCAN single point with band energies, 2 runs (20 atoms): 33 s (48 k-points, bands at 4 k-points) and 1.9 min (20 k-points, bands at 61 k-points) on 4 vCPUs.", "Our DFT code, HSE06 single point with band energies (20 atoms, 24 k-points, bands at 6 k-points): 3.7 min on 32 vCPUs (AMD EPYC).", "Our DFT code, r²SCAN DFPT Γ-point phonons, permittivity and Born charges with their ground state (20 atoms, 32 k-points, further k-points of its own for the field's response): 5.3 min on 16 vCPUs (Intel Xeon).", "pydefect, finite-size charge corrections, 15 runs: 2 to 3 s each on 4 vCPUs, summing to 32 s.", "Its runs, timed or not, include those on the perfect crystal, and the semilocal search for the defect's structures."]}}